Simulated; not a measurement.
{"formula": "FeSi2", "space_group": "Cmce", "property": "orbital make-up of the electronic states", "method": {"name": "r²SCAN, with Löwdin's projections of the states", "program": "our DFT code", "known_error": "In our tests on 61 crystals, our DFT code and VASP agreed within 0.05 eV on a centre and 1 point on a share nine times in ten, but another choice of orbitals often changes a share by 10 to 60% of itself, and typically moves a centre by 0.1 eV, or by 0.3 for an early metal's d and 0.7 for a metal's p."}, "notes": ["Our DFT code projects the states on free atoms' orbitals, made orthogonal by Löwdin's method, and our own script averages over energy, so counts and shares are approximate.", "A shell's centre is the mean energy of the middle 80% of its filled states, over all its element's atoms, and its marks are the means around their 10% and 90% points. Its count includes its share of the bonds, so a formally empty shell has one too.", "Energies are from the valence-band top, and states are counted down to −12 eV, or −17 for Si 3p. A shell may have gaps between its marks, so its centre is a mean and needn't be a level. Weight in a distant band can pull a mark far out, and the centre too.", "The shares of the highest filled and the lowest empty state are means over any states that are degenerate with them. Those within 0.3 eV can differ, since a flatter band nearby can outweigh that state.", "The rest of the states lies in shells that aren't named, such as most elements' outer s, or in no orbital, as between the atoms. Most metals' empty p shells aren't projected on, so their neighbours' counts and shares take in part of that weight.", "The remaining notes are on the crystal's structure and ground state.", "In an intermetallic compound, boride, carbide or silicide of a transition metal, the gap in r²SCAN can be too wide as well as too narrow."], "structure": {"cell": {"a": 9.814, "b": 7.704, "c": 7.755}, "sites": [["Fe", "8d", 0.2168, 0, 0], ["Fe", "8f", 0, 0.1932, 0.1878], ["Si", "16g", 0.1267, 0.0444, 0.727], ["Si", "16g", 0.1282, 0.2265, 0.4506]], "relaxed_in": "r²SCAN", "starting_structure": "a measured one from the Crystallography Open Database"}, "values": {"filled_shells": {"Fe 3d": {"electrons_per_atom": 7.2, "centre_eV": -1.83, "lower_mark_eV": -4.5, "upper_mark_eV": -0.6}, "Si 3p": {"electrons_per_atom": 2.8, "centre_eV": -4.71, "lower_mark_eV": -9.9, "upper_mark_eV": -1.3}}, "shares_within_0.3_eV_of_the_valence_band_top_percent": {"Fe 3d": 57, "Si 3p": 30, "the rest": 13}, "shares_within_0.3_eV_of_the_conduction_band_bottom_percent": {"Fe 3d": 71, "Si 3p": 22, "the rest": 7}, "shares_of_the_highest_filled_state_percent": {"Si 3p": 48, "Fe 3d": 17, "the rest": 35}, "shares_of_the_lowest_empty_state_percent": {"Fe 3d": 79, "Si 3p": 16, "the rest": 5}}, "ground_state": {"method": "r²SCAN", "program": "our DFT code", "energy_above_hull_meV_per_atom": 0, "magnetic_order": "none"}, "run_times": {"this_property": ["Our DFT code, r²SCAN single point with density of states (24 atoms, 100 k-points, 567-point k-mesh for the density of states): 17 s on 16 vCPUs (AMD EPYC)."]}}